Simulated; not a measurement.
{"film": "amorphous In–Zn oxide (In:Zn = 2:1)", "defect": "a proton", "series": "Protons in whole cells of amorphous In–Ga–Zn oxides, from film to film", "method": "Plane-wave PAW DFT in our DFT code, at the one k-point (¼, ¼, ¼) and at the film's own fixed lattice. r²SCAN found the structures, with the middle of a smooth cutoff at 330 eV in the searches and then at 540 eV. HSE06, DD-PBE0 and HISS are single points at those structures, at 510 eV. DD-PBE0 has 1/ε∞ = 0.246 of exact exchange, by the film's calculated ε∞, and HISS is a double range-separated hybrid. An even number of electrons was relaxed without spin, and then tested for a lower magnetic state in r²SCAN, but not in the hybrids. \"HSE06, relaxed\" has each structure converged again in HSE06. The search alone was at the k-point (½, ½, ½). A site is named by the metals about its O in the perfect film. The proton was relaxed from three starts on every O, and from more on the lower ones, with no anneal of the film. The hydride was relaxed in holes throughout the cell, and again about the lowest. A minimum or a hop wasn't kept if its atoms that move over 0.5 Å are 20 or more, and form a chain across the cell, and so join their own images. A glass can relax for good when it's disturbed. So at low or limiting minima the defect was undone and the film relaxed, and any gain of over 0.05 eV was added back there, and at each minimum that is nearer to that film than to the first. That test can miss a gain, so a low site may still owe some of its depth to one. It can also find a gain that a form hadn't taken, which puts that form too high. At −1, H was also searched throughout the cell as a hydroxyl beside two electrons that metals trap, mostly by drawing two metals together as the O between them made way. That search was at (¼, ¼, ¼), and passed over any form whose undoing left the glass itself lower. Each such form has its own correction for images. It had no hops, so how fast it arises is unknown. Hops between those minima were then tried in rounds, the likeliest to carry the flow first, by nudged elastic bands or from guessed saddles, and each saddle was converged and relaxed down both sides. It gets the lesser of their gains, and lies no lower than either. A converged elastic band also joins its own ends, at its top, and a low one that failed to was run longer, with twice the images. A band can step over a narrow saddle or a gain, or pass through a minimum or a hop that spans the cell, and so may join its ends too low. The search paired only minima whose O lie within 3.5 Å in the perfect film, and tried at most two hops between two O. But the film can shift two O together, so a last stage also allowed pairs whose O lie further apart, and any hop that was guessed to be low. It tried those that were likely to lower the way across, in up to six rounds. The long-range barrier is the top of the lowest way that was found from a site to its own periodic image, over the cell's lowest site, without the zero-point energy. The diffusivity D is that of one defect in equilibrium on the whole periodic network, as the mean of three axes. The search aims at the lowest way in any direction, so D is often that of one channel, which repeats from cell to cell. Rates are from harmonic transition-state theory with quantum modes and no thermal expansion, times Skodje and Truhlar's tunnelling factor for a parabolic barrier. A prefactor is one saddle's rate divided by exp(−barrier/kT), so it includes the zero-point energy, which the barrier leaves out. Every method's rate has r²SCAN's prefactor, in which any other mode within 15 cm⁻¹ of zero counts as 15. The modes are the whole cell's, at the search's settings. A site's share of the time includes its vibrations' free energy, and a rate from the lowest site counts only for that site's share. Only the sites and saddles that matter most were converged at 540 eV, and have their own hybrids and modes. The rest keep the search's energies, moved as those moved on average, though a hybrid can reorder them by a few tenths of an eV. A linear fit of ours, of the hybrids' energies to interatomic distances, then picked any further minima of charge +1 that a hybrid might put under the lowest, and up to three of those were converged too. One was passed over if it lay in another relaxed film, or if its own or a neighbour's undoing showed a gain in r²SCAN, or by that fit one of over half its depth in a hybrid. No value is the fit's. It also picked saddles to converge, where their assumed heights made a hybrid's way across seem too low or too high. A step's free energy is never taken as lower than that of either end. Where unconverged minima more than halved D in that way, the weightiest were converged too. A missed hop would make D too low, and a missed deeper site too high. A real film also has rarer and deeper sites than one cell, and other defects that trap, so fewer defects should move more slowly there. A formation energy has the Fermi level at the same method's conduction edge, with the atoms at rest, counts O from ½O₂ and H from ½H₂, and has Kumagai and Oba's correction for a charge's images, as the mean over the cell's converged structures at that charge. The level is the Fermi level at which the lowest forms that were found at the two charges tie, wherever they lie in the cell. It's counted from that edge, so one in the gap is negative. D at the edge is for the Fermi level at the conduction edge, if the proton freely becomes the cell's lowest hydride or, where that was searched, its lowest hydroxyl beside two trapped electrons, which are assumed not to move. It counts H's own three modes in each. A hydride can in fact hop, which may raise it by several decades where the (+1/−1) level is in the gap, while a lower form at −1 would lower it. In, Ga and Zn count as bonded to O within 2.65, 2.35 and 2.5 Å, and to H within 2.45, 2.2 and 2.25. A bond to O is broken or made if it passes that by 0.15 Å on both sides.", "film's_making": "The film is modelled by 8 cubic, periodic and stoichiometric cells of 168 atoms, with no surface and no hydrogen of their own. A learned potential cooled each from a melt, at 30 K/ps from 1,900 to 700 K, at no pressure. Most compositions were cooled more slowly, but those like this one then tend to crystallise. r²SCAN relaxed the cells to zero pressure, though a cube keeps a shear stress of about 1 GPa, and aged them: it put a vacancy (neutral, and +2) or a proton at each O, or a hydride beside each metal atom, relaxed, undid that and relaxed again, and kept any form that was over 0.04 eV lower with no O–O or metal–metal bond. A wider search can still find lower ones. A sputtered or ALD film isn't made so, and its structure may differ.", "known_errors": "In six cells of different compositions, r²SCAN's search went on with more starts at every O and about 70% more hops, but within its limits on which minima it pairs. That moved the barrier by at most 0.04 eV (3%), and D at 300 °C by at most 0.4 of a decade. An anneal by a learned potential, of 32 ps at up to 900 K, then led to a deeper site in two, by 0.12 and 0.18 eV (9 and 15% of the barrier, and about a decade in D), or in all six, by up to 0.5, if changes that span the cell count. In 14 cells the lowest site and the two weightiest saddles were converged again in a cell eight times as large, in r²SCAN at the lower cutoff and with no new search. The heights of 27 saddles moved by 0.12 eV (root mean square; 9% of the mean barrier), and by up to 0.3, while 1 didn't converge. None of those cells was of lowered density. Some of a site's depth in a hybrid may be a gain of the film's that r²SCAN lacks. The remaining tests were of single hops in such films. At the full cutoff and with opposite finite differences, 12 hops' r²SCAN prefactors moved by 0.08 of a decade (root mean square; 20%), but the harmonic approximation itself wasn't tested. At the same structures, 31 r²SCAN barriers differed in VASP by 0.05 eV (root mean square; 6%). Against the RPA at the same structures, 36 barriers of defects with H were on average 12% lower in r²SCAN, and 7 to 8% in HSE06 and DD-PBE0, while HISS's scattered by 12%. For 24 of bare vacancies, the root mean square difference was 5% in HSE06 and DD-PBE0, 10% in r²SCAN and 14% in HISS.", "lab_check": "For H⁺ in crystalline In₂O₃, HSE06's diffusivity at 450 °C was 6 times the measured one, within our bar of 30 times, but its activation energy was 44% (0.21 eV) too high, which misses our bar of 25%. In amorphous InGaZnO₄, HSE06's diffusivity (a geometric mean of eight cells) was off from four measured ones by a factor of 12 (from the logarithms' root mean square), within the bar of 30, being about 12 times too low at 100 °C and 19 times too high at 400. Its activation energy was 54% (0.44 eV) over the slope through those four, which misses the bar of 25%, and the other methods' were 46 to 68% over. The search was widened after the first comparison, in which HSE06 had a factor of 14 and 61%. The four are from one study, by way of a later paper's figure, of films rich in H whose ratio we took to be 1:1:1, and don't lie on one line: deuterium's slope up to 200 °C is 0.89 eV, and H's from 300 °C is 1.29. In crystalline ZnO, where we set no bar as measured slopes disagree, HSE06's diffusivity at 300 °C was about 85 times two measured ones, which traps may lower. Models of films' anneals and transistors' drift that were built on like calculations have missed their tests against measurements.", "cell": {"name": "cell 5", "atoms": "In48 Zn24 O96", "side_Å": 12.98, "film's_density_g/cm³": 6.48, "defects_per_cm³": "5e+20"}, "search": "432 relaxations and 379 tried hops (19 of them in the last stage) gave 400 minima and 233 saddles that were kept. Of those, 6 sites and 15 tops were converged at 540 eV and kept, which in r²SCAN at 300 °C have 95% of the defect's time and 58% of the resistance. The main ones are given.", "lowest_sites": [{"site": "O 87 (In2Zn)", "hydrogen": [{"nearest_O_Å": 1.008, "next_O_Å": 1.65, "between_those_O_Å": 2.65, "nearest_O's_metals": "Zn at 2.08 Å (5 O), In at 2.24 Å (6 O), In at 2.25 Å (5 O)", "Bader_charge_e": 0.62}], "film's_change": {"furthest_move": "O by 0.78 Å", "move_over_0.5_Å": "1 O", "bonds_broken": "1 In–O", "bonds_made": "1 In–O"}, "over_the_lowest_eV": {"r²SCAN": 0.0, "HSE06": 0.0, "DD-PBE0": 0.0, "HISS": 0.03}, "share_of_the_defect's_time_in_r²SCAN": {"100 °C": "14%", "400 °C": "9%"}, "notes": ["Converging it again in HSE06 moved an atom by 0.7 Å, to another structure, so that has no value."]}, {"site": "O 87 (In2Zn)", "hydrogen": [{"nearest_O_Å": 1.011, "next_O_Å": 1.63, "between_those_O_Å": 2.64, "nearest_O's_metals": "Zn at 2.07 Å (5 O), In at 2.24 Å (6 O), In at 2.24 Å (5 O)", "Bader_charge_e": 0.62}], "film's_change": {"furthest_move": "O by 0.79 Å", "move_over_0.5_Å": "1 O", "bonds_broken": "1 In–O", "bonds_made": "1 In–O"}, "over_the_lowest_eV": {"r²SCAN": 0.01, "HSE06": 0.06, "DD-PBE0": 0.05, "HISS": 0.12}, "share_of_the_defect's_time_in_r²SCAN": {"100 °C": "25%", "400 °C": "18%"}, "notes": ["Converging it again in HSE06 moved an atom by 0.6 Å, to the same structure as another site, so the two count once in relaxed HSE06."]}, {"site": "O 100 (In4)", "hydrogen": [{"nearest_O_Å": 0.994, "next_O_Å": 1.71, "between_those_O_Å": 2.69, "nearest_O's_metals": "In at 2.10 Å (5 O), In at 2.28 Å (6 O)", "Bader_charge_e": 0.61}], "film's_change": {"furthest_move": "O by 0.47 Å", "bonds_broken": "3 In–O", "bonds_made": "1 In–O"}, "over_the_lowest_eV": {"r²SCAN": 0.06, "HSE06": 0.01, "DD-PBE0": 0.01, "HISS": 0.0}, "share_of_the_defect's_time_in_r²SCAN": {"100 °C": "8%", "400 °C": "12%"}}], "lowest_way_across_in_r²SCAN": {"steps": 16, "sites": "O 132 (In3), O 160 (In2Zn2), O 94 (In3Zn), O 90 (In3Zn), O 161 (InZn2), O 100 (In4), O 108 (In3Zn), O 132 (In3)"}, "limiting_steps": [{"step": "the proton turns on its O", "top": "a saddle", "sites": ["In3"], "H_moves_Å": 2.17, "film's_change": {"furthest_move": "In by 1.01 Å", "move_over_0.5_Å": "3 In", "bonds_broken": "2 In–O and 1 Zn–O", "bonds_made": "4 In–O"}, "hydrogen": [{"nearest_O_Å": 0.974, "next_O_Å": 2.08, "between_those_O_Å": 2.93, "nearest_O's_metals": "In at 2.12 Å (4 O), In at 2.31 Å (6 O), In at 2.46 Å (6 O)", "Bader_charge_e": 0.58}], "atoms_within_3.5_Å_of_the_moving_H_xyz": "H 0.00 0.00 0.00; O -0.75 -0.53 -0.32; O 1.27 1.58 -0.48; In 0.24 0.79 -2.15; In -1.05 -1.29 1.63; O -1.17 1.39 1.46; O 1.88 -1.47 0.59; Zn 0.44 2.40 1.14; In 2.90 0.13 -0.38; O -1.44 2.18 -1.82; In -2.02 -1.69 -1.87; O 2.12 -0.11 -2.52; Zn 1.37 -2.95 -0.50; In -2.76 1.86 -0.11; O -0.31 -3.05 -1.52", "imaginary_wavenumber_cm⁻¹": 472, "over_the_lowest_site_eV": {"r²SCAN": 1.31, "HSE06": 1.39, "DD-PBE0": 1.38, "HISS": 1.46}, "prefactor_from_r²SCAN's_lowest_site_THz": {"100 °C": 220.0, "200 °C": 210.0, "300 °C": 200.0, "400 °C": 210.0}, "share_of_the_network's_resistance_in_r²SCAN": {"100 °C": "25%", "400 °C": "7%"}, "sets_the_barrier_in": ["r²SCAN", "HSE06", "DD-PBE0", "HISS"]}, {"step": "the proton moves to another O", "top": "a saddle", "sites": ["In3Zn", "In3Zn"], "H_moves_Å": 2.08, "film's_change": {"furthest_move": "Zn by 0.95 Å", "move_over_0.5_Å": "1 Zn", "bonds_broken": "1 Zn–O", "bonds_made": "1 Zn–O"}, "hydrogen": [{"nearest_O_Å": 1.161, "next_O_Å": 1.31, "between_those_O_Å": 2.39, "nearest_O's_metals": "In at 2.13 Å (6 O), In at 2.18 Å (5 O), In at 2.19 Å (6 O)", "Bader_charge_e": 0.59}], "atoms_within_3.5_Å_of_the_moving_H_xyz": "H 0.00 0.00 0.00; O -1.09 0.14 0.38; O 0.87 0.10 -0.98; In -0.98 1.13 -1.57; Zn 0.11 -1.79 -1.23; O 0.61 -2.16 0.73; In -0.52 1.68 1.73; O 1.55 1.02 1.79; O -0.50 2.75 -0.31; In 1.40 -0.96 2.37; O -1.49 -0.95 -2.32; Zn 2.49 1.12 -1.18; O -0.78 -0.37 2.94; In -2.47 -0.81 1.77", "imaginary_wavenumber_cm⁻¹": 1001, "over_the_lowest_site_eV": {"r²SCAN": 1.49, "HSE06": 1.6, "DD-PBE0": 1.61, "HISS": 1.84}, "prefactor_from_r²SCAN's_lowest_site_THz": {"100 °C": 12000.0, "200 °C": 4400.0, "300 °C": 2500.0, "400 °C": 1700.0}, "share_of_the_network's_resistance_in_r²SCAN": {"100 °C": "9%", "400 °C": "10%"}}, {"step": "the proton moves to another O", "top": "a saddle", "sites": ["InZn3", "In2Zn2"], "H_moves_Å": 0.67, "film's_change": {"furthest_move": "O by 0.68 Å", "move_over_0.5_Å": "1 O", "bonds_broken": "1 In–O", "bonds_made": "1 Zn–O"}, "hydrogen": [{"nearest_O_Å": 1.194, "next_O_Å": 1.25, "between_those_O_Å": 2.39, "nearest_O's_metals": "Zn at 1.99 Å (4 O), In at 2.17 Å (5 O), Zn at 2.23 Å (4 O)", "Bader_charge_e": 0.59}], "atoms_within_3.5_Å_of_the_moving_H_xyz": "H 0.00 0.00 0.00; O 0.62 -0.01 -1.02; O -0.37 0.50 1.09; Zn 0.01 1.99 -0.25; Zn 2.33 0.06 -0.01; Zn 0.93 -0.45 2.35; Zn 0.18 -2.71 0.08; In -2.31 -0.37 1.57; O -1.67 -2.27 0.72; In -0.06 -1.30 -2.63; O 1.37 -2.15 1.61; O -1.46 2.47 -1.29; O 2.47 0.81 1.84; O -3.25 0.04 -0.26; O 1.21 -2.74 -1.73", "imaginary_wavenumber_cm⁻¹": 926, "over_the_lowest_site_eV": {"r²SCAN": 1.42, "HSE06": 1.47, "DD-PBE0": 1.48, "HISS": 1.58}, "prefactor_from_r²SCAN's_lowest_site_THz": {"100 °C": 7400.0, "200 °C": 3200.0, "300 °C": 2000.0, "400 °C": 1400.0}, "share_of_the_network's_resistance_in_r²SCAN": {"100 °C": "9%", "400 °C": "2%"}}], "long-range_barrier_eV": {"r²SCAN": 1.31, "HSE06": 1.39, "DD-PBE0": 1.38, "HISS": 1.46}, "its_range_across_methods": {"eV": 0.15, "percent_of_their_mean": 10}, "that_barrier_plus_the_lowest_site's_formation_energy_eV": {"r²SCAN": -0.37, "HSE06": -0.19, "DD-PBE0": 0.09, "HISS": 0.16}, "level_(+1/−1)_between_the_lowest_forms,_with_H⁻_alone_at_−1,_from_the_conduction_edge_eV": {"r²SCAN": 1.25, "HSE06": 1.12, "DD-PBE0": 0.83, "HISS": 0.75}, "that_level_with_the_lower_of_H⁻_and_a_hydroxyl_beside_two_trapped_electrons_eV": {"r²SCAN": 1.12, "HSE06": 1.01, "DD-PBE0": 0.75, "HISS": 0.75}, "methods_agree_on_that_one's_sign": true, "note_on_it": "In r²SCAN and HSE06 it rests on a shallow trap, whose electrons the band may take in a larger cell.", "diffusivity": {"100 °C": {"log10_of_D_in_cm²/s": {"r²SCAN": -18.2, "HSE06": -18.8, "DD-PBE0": -18.8, "HISS": -19.7}, "range_in_decades": 1.5, "log10_of_D_at_the_edge": "the same", "proton's_over_deuteron's_in_r²SCAN": 1.9}, "200 °C": {"log10_of_D_in_cm²/s": {"r²SCAN": -14.5, "HSE06": -15.0, "DD-PBE0": -15.0, "HISS": -15.7}, "range_in_decades": 1.2, "log10_of_D_at_the_edge": "the same", "proton's_over_deuteron's_in_r²SCAN": 1.7}, "300 °C": {"log10_of_D_in_cm²/s": {"r²SCAN": -12.2, "HSE06": -12.6, "DD-PBE0": -12.6, "HISS": -13.1}, "range_in_decades": 0.9, "log10_of_D_at_the_edge": "the same", "proton's_over_deuteron's_in_r²SCAN": 1.6}, "400 °C": {"log10_of_D_in_cm²/s": {"r²SCAN": -10.5, "HSE06": -10.8, "DD-PBE0": -10.9, "HISS": -11.3}, "range_in_decades": 0.7, "log10_of_D_at_the_edge": "the same", "proton's_over_deuteron's_in_r²SCAN": 1.5}}, "Arrhenius_fit_of_D": {"activation_energy_eV": {"r²SCAN": 1.27, "HSE06": 1.32, "DD-PBE0": 1.32, "HISS": 1.4}, "log10_of_D0_in_cm²/s": {"r²SCAN": -1.1, "HSE06": -0.9, "DD-PBE0": -0.9, "HISS": -0.8}}, "notes": ["The defect was undone at 63 minima of charge +1, and the film gained under 0.05 eV at each."], "run_times": ["rough r²SCAN relaxations of a search, in our DFT code, 65 runs (168 atoms): 50 to 404 s each on 4 vCPUs (AMD EPYC, Intel Xeon).", "rough r²SCAN searches for saddles, from guesses or nudged elastic bands, with their descents, in our DFT code, 158 runs (169 atoms): 84 to 5,112 s each on 4 vCPUs (AMD EPYC, Intel Xeon).", "rough r²SCAN searches for saddles, from guesses or nudged elastic bands, with their descents, in our DFT code, 19 runs (169 atoms): 95 to 739 s each on 8 vCPUs (AMD EPYC, Intel Xeon).", "rough r²SCAN relaxations of a search, in our DFT code, 4 runs (168 atoms): 59 to 170 s each on 8 vCPUs (Intel Xeon).", "r²SCAN relaxation and single point, in our DFT code, 6 runs (169 atoms): 195 to 210 s each on 8 vCPUs (AMD EPYC).", "single points in HSE06, DD-PBE0, HISS, with the search for lower states, in our DFT code, 20 runs (169 atoms): 38 to 61 s each on one H100.", "HSE06 relaxation and single point, in our DFT code, 6 runs (169 atoms): 24 to 31 s each on one H100.", "the whole cell's rough r²SCAN force constants, by finite differences, in our DFT code, 12 runs (169 atoms): 7,388 to 32,791 s each on 4 vCPUs (AMD EPYC, Intel Xeon).", "r²SCAN saddle search and single point, in our DFT code, 15 runs (169 atoms): 193 to 1,194 s each on 8 vCPUs (AMD EPYC, Intel Xeon).", "HSE06 saddle search and single point, in our DFT code, 13 runs (169 atoms): 30 to 60 s each on one H100.", "the whole cell's rough r²SCAN force constants, by finite differences, in our DFT code, 9 runs (169 atoms): 138 to 184 s each on one H100.", "single points in HSE06, DD-PBE0, HISS, with the search for lower states, in our DFT code (169 atoms): 2,623 s on 16 vCPUs (AMD EPYC 9755).", "HSE06 saddle search and single point, in our DFT code, 2 runs (169 atoms): 1,502 to 1,839 s each on 16 vCPUs (AMD EPYC 9755).", "the molecule H₂ in each method, in our DFT code (2 atoms): 141 s on 8 vCPUs (AMD EPYC)."]}